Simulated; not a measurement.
{"formula": "Ti6Ga2N", "space_group": "P4/mmm", "property": "phonon-limited electrical resistivity", "method": {"name": "An attempt at harmonic phonons and their coupling to the electrons by linear response in r²SCAN, without spin–orbit coupling", "program": "dft", "known_error": "In our tests, several metals that have been made had an imaginary phonon in PBEsol, and of the 48 that didn't, three had one in r²SCAN."}, "notes": ["The run wasn't on the structure given, but on the one to which it relaxes again in r²SCAN without moments.", "The remaining notes are on the crystal's structure and ground state.", "r²SCAN can give a metal moments that are too large, or that the real one lacks, and can choose the wrong order."], "structure": {"cell": {"a": 4.098, "c": 7.951}, "sites": [["Ti", "2e", 0, 0.5, 0.5], ["Ti", "2f", 0, 0.5, 0], ["Ti", "2g", 0, 0, 0.2622], ["Ga", "2h", 0.5, 0.5, 0.253], ["N", "1a", 0, 0, 0]], "relaxed_in": "r²SCAN", "starting_structure": "a calculated one, made by putting other elements into a structure from the Materials Project or the Crystallography Open Database and relaxing it with the learned potential PET-OMat"}, "values": {"resistivity_300K_microohm_cm": null}, "ground_state": {"method": "r²SCAN", "program": "dft", "energy_above_hull_meV_per_atom": 54, "magnetic_order": "antiferromagnetic"}, "notes_on_the_results": {"notes": ["No value is given. The ground state has moments, which a run in PBEsol didn't keep, and this calculation is of the crystal without them.", "In r²SCAN it has an imaginary harmonic phonon, of 9.6i meV at q = (0.5, 0.5, 0) in the reciprocal axes of the cell that is given. The crystal may distort, or be held by its atoms' own motion, or the functional may be wrong. In that phonon, Ti has 100% of the atoms' mean square displacement. That displacement is 100% in the plane of a and b. Of the mean square motion between Ti and its nearest neighbours (Ti, Ga and N), 6% is along the bonds and the rest across them."]}, "run_times": {"this_property": ["r²SCAN single point, 2 runs (9 atoms): 5 s (64 k-points) and 11 s (648 k-points) on 4 vCPUs (AMD EPYC).", "r²SCAN relaxation (9 atoms, 294 k-points, 6 steps): 14 s on 4 vCPUs (AMD EPYC).", "r²SCAN DFPT electron–phonon coupling with its ground state, Boltzmann resistivity and Eliashberg equations, stopped early after an imaginary phonon (9 atoms, 216 k-points, 8-point q-mesh): 82 s on 60 vCPUs (Intel Xeon).", "Together these used 84 vCPU-minutes."]}}